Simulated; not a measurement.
{"material": "amorphous SiO₂/largely crystalline HfO₂ with an oxide layer of 50% La and 50% Nb, at 10.9×10¹⁴ cations/cm²", "family": "thinner and thicker dipole layers between amorphous silica and largely crystalline hafnia", "design": {"dopant": "La", "codopant": "Nb", "share": 50, "cations": 12}, "added_cations_1e14_per_cm2": {"La": 5.44, "Nb": 5.44}, "method": "Learned potentials made this structure. NEP89 quenched the two films, and PET-MAD relaxed them, and then, with every mass set to 25 u, melted the middle of the stack at 5000 K, held it at 3200 K for 4.5 ps, cooled it to 1400 K in 9 ps and then to 100 K, and relaxed it. r²SCAN at 500 eV (PAW, Γ point, dipole correction) then relaxed it for up to 12 steps, towards 0.12 eV/Å. Atoms tagged 0 stayed where the potentials put them, and those tagged 2 moved as one body. The undoped stacks' and crystalline oxides' values were calculated beforehand in the DFT code, with the same PAW files. A threshold shift is the vacuum step of a blank, which is the same stack with a layer of HfO₂, less this stack's. The blank's layer has as many cations as this one. What HSE06 adds to the blank is taken from a blank with eight. No cell was tested for whether bonds still join the silica to the hafnia.", "check_against_measurements": "At this dose the method failed its check. With La, Al and Y, mean shifts from the blank were 0.37 V off, where predicting no shift gives 0.29, though the three came out in the measured order. From the stack with no layer, which wasn't the check's zero, they were 0.20 V off. The measured values were interpolated or scaled from other doses, and the other elements and quantities are unchecked at this one. Measured with La alone, in other stacks: −55 mV for each 10¹⁴/cm² (Suarez-Segovia et al., IEEE Electron Device Letters), and −0.35 V from a cap of unknown dose (Sato et al., VLSI Symposium 2008). No measured shift was compared for Nb.", "limits": "There is no silicon channel, gate metal or fixed charge, and the layer was put at the interface by hand. The potentials have no explicit long-range electrostatics. PET-MAD's energies favour large dipoles more than r²SCAN's do, so it probably exaggerates differences between layers. The slab's free faces can set its gap. The melt's height is fixed by an assumed volume for each oxide, which the added thickness mostly repeats.", "note": "This is one small glass. Its step scatters from glass to glass by 0.6 to 1.2 V, depending on the layer, so only the mean of many is a prediction. A state's shares are as the DFT code divides it among the atoms, and another division would give other shares.", "zero_of_the_shifts": "The blank only adds HfO₂ to HfO₂, which should shift nothing, yet its vacuum step lies 0.41 ± 0.05 V from that of the stack with no layer, for an unknown cause. So the zero of these shifts is unsure by about that much, and those from the blank were mostly more negative than the measured ones.", "threshold_shift_of_all_cells_V": {"mean": -0.447, "standard_error": 0.075, "cells": 128, "mean_from_the_stack_with_no_layer": -0.037}, "r2SCAN": {"vacuum_step_hafnia_less_silica_eV": -1.431, "slab_gap_eV": 3.324, "highest_filled_state_shares": {"Si": 0.0, "O": 0.94, "Hf": 0.03, "Nb": 0.02, "La": 0.01}, "lowest_empty_state_shares": {"Si": 0.02, "O": 0.35, "Hf": 0.0, "Nb": 0.55, "La": 0.08}, "threshold_shift_V": -0.233, "largest_force_left_eV_per_angstrom": 0.051, "dopants": {"La": {"effective_coordination_number": 5.75, "oxygen_bond_angstrom": 2.462, "share_of_its_oxygens_on_Si": 0.19, "share_of_its_oxygens_on_Hf": 0.31}, "Nb": {"effective_coordination_number": 4.44, "oxygen_bond_angstrom": 1.912, "share_of_its_oxygens_on_Si": 0.2, "share_of_its_oxygens_on_Hf": 0.28}}, "Si_O_Si_bridges": 44, "oxygens_on_one_Si": 8, "O_O_bonds": 0}, "structure_from_the_learned_potentials": {"cell_angstrom": [10.5, 10.5, 31.0], "elements": "Si O O Si O O O O O O O O O O Si O O O O Si O Si O Si O O O Si O O Si O Si Si O O O O O Si O O Si Si Si Si Si O O O O O O Si Si O O O Si Si Si Si O O O O O O Si Si O O O O O Hf O O Hf Hf O O O Hf Hf O Hf O Hf O O Hf O O O O O O O O O O Hf Hf O Hf O Hf Hf Hf O O Hf O O O O O O O O Hf O O O O O O Hf O O Hf O Hf Hf O Hf O Hf Hf Hf O O O Nb O O Nb O La O O O La O La O O O O O O O O O Nb O Nb Nb O O O Nb O La O La O O La", "tags": "011000001100101101111111010100100110011011101011111001101100001100000110122221121212221222111222221221211121111121112211121121211222111122212122111111111111111111111111111111111111", "positions_angstrom": [[5.218, 5.362, 7.863], [1.395, 5.992, 11.285], [8.117, 3.781, 9.218], [4.324, 3.213, 5.974], [1.137, 1.319, 5.79], [6.629, 0.207, 5.992], [0.399, 10.289, 7.944], [4.559, 6.758, 7.304], [0.023, 4.71, 9.455], [4.218, 9.589, 13.274], [2.836, 3.386, 5.332], [2.194, 7.564, 6.52], [0.837, 8.318, 9.891], [7.838, 1.337, 8.109], [0.873, 3.341, 9.005], [8.245, 6.482, 9.407], [4.456, 1.588, 6.102], [8.852, 9.078, 9.351], [5.374, 6.557, 12.007], [8.798, 1.227, 12.243], [5.474, 5.439, 9.464], [4.811, 9.458, 9.197], [2.551, 8.185, 11.849], [6.372, 3.188, 13.061], [0.028, 6.51, 5.371], [8.682, 10.151, 12.514], [10.154, 7.907, 7.525], [1.114, 7.595, 11.333], [5.563, 3.87, 5.098], [4.366, 4.037, 7.396], [1.206, 0.753, 13.237], [4.326, 9.26, 6.151], [7.028, 4.199, 5.799], [9.018, 5.122, 8.923], [10.315, 7.951, 12.262], [3.38, 8.829, 8.516], [7.637, 2.713, 6.008], [6.194, 8.5, 9.351], [6.74, 4.027, 14.42], [1.472, 2.885, 6.068], [3.753, 4.727, 11.213], [7.765, 7.984, 11.463], [7.712, 8.002, 9.846], [0.607, 7.782, 6.201], [2.176, 4.56, 11.37], [0.201, 0.11, 6.322], [8.792, 8.526, 12.605], [6.264, 4.088, 11.712], [4.861, 2.54, 13.344], [7.559, 2.036, 12.974], [4.302, 9.919, 10.663], [1.792, 2.91, 7.66], [9.182, 0.542, 6.011], [5.266, 5.252, 11.082], [8.625, 2.22, 9.225], [9.522, 5.233, 7.421], [2.064, 0.207, 11.952], [1.841, 3.372, 10.301], [10.381, 8.952, 8.757], [7.81, 1.194, 6.508], [5.103, 0.162, 6.544], [3.623, 8.076, 7.09], [10.208, 2.226, 8.882], [8.527, 1.553, 10.686], [5.194, 0.178, 8.152], [0.514, 9.245, 5.487], [6.644, 5.122, 7.095], [0.252, 3.848, 5.595], [9.777, 5.136, 5.834], [3.307, 9.643, 11.926], [0.252, 2.927, 18.37], [8.309, 4.967, 5.112], [0.189, 1.937, 21.919], [5.417, 8.487, 24.078], [5.419, 5.768, 23.893], [1.921, 7.023, 25.475], [1.92, 5.769, 23.893], [2.172, 5.634, 17.342], [8.966, 5.986, 21.477], [5.415, 1.767, 25.466], [7.099, 7.2, 21.693], [3.666, 0.474, 25.831], [3.833, 7.133, 21.644], [7.166, 9.605, 24.364], [0.168, 4.36, 24.381], [1.915, 3.242, 24.085], [3.42, 8.687, 20.416], [7.164, 2.914, 25.901], [8.914, 1.767, 25.469], [8.917, 3.246, 24.088], [8.814, 2.539, 20.251], [3.679, 3.374, 20.57], [5.356, 2.123, 20.207], [7.166, 8.169, 25.897], [1.911, 0.519, 23.88], [8.921, 5.774, 23.899], [8.914, 0.52, 23.88], [1.919, 8.489, 24.077], [0.067, 7.186, 22.05], [0.165, 2.914, 25.902], [5.416, 0.516, 23.879], [1.815, 10.013, 20.153], [3.667, 4.357, 24.373], [1.923, 0.806, 21.795], [0.121, 4.64, 22.205], [5.478, 5.984, 21.849], [3.669, 8.171, 25.896], [1.854, 6.017, 21.763], [6.938, 3.382, 20.468], [0.343, 3.408, 20.406], [3.595, 9.874, 22.165], [3.706, 4.64, 22.28], [5.418, 7.021, 25.476], [2.53, 7.666, 14.757], [8.028, 6.368, 17.223], [7.3, 9.636, 18.314], [7.164, 0.473, 25.836], [3.671, 5.726, 25.848], [7.184, 4.598, 22.186], [7.204, 9.907, 22.137], [3.671, 1.902, 22.057], [3.668, 9.606, 24.36], [7.083, 1.919, 21.993], [2.21, 3.387, 15.896], [7.168, 5.726, 25.854], [6.193, 7.436, 19.131], [8.918, 8.492, 24.086], [0.205, 9.906, 22.262], [8.885, 0.974, 21.833], [5.418, 3.241, 24.082], [0.175, 5.727, 25.857], [1.914, 1.767, 25.468], [5.361, 9.733, 20.229], [5.38, 0.726, 21.748], [7.362, 8.818, 20.365], [8.673, 3.53, 16.466], [0.169, 9.608, 24.362], [0.163, 0.472, 25.837], [8.92, 7.024, 25.482], [0.157, 8.687, 20.674], [7.167, 4.36, 24.378], [1.757, 7.48, 20.267], [3.665, 2.915, 25.897], [0.172, 8.17, 25.895], [1.438, 8.852, 15.527], [10.102, 5.224, 19.815], [3.82, 5.109, 14.675], [3.534, 4.504, 16.972], [5.704, 8.904, 16.11], [4.702, 0.567, 15.136], [3.508, 3.375, 18.42], [0.113, 7.803, 16.414], [2.054, 4.629, 20.364], [10.342, 5.182, 17.517], [4.695, 2.908, 15.905], [1.98, 1.316, 17.82], [1.993, 3.952, 12.873], [5.252, 4.793, 20.213], [10.345, 1.564, 12.756], [9.025, 7.66, 20.062], [9.048, 10.226, 20.245], [7.726, 5.235, 19.831], [6.695, 3.613, 18.167], [7.007, 1.402, 16.119], [0.703, 9.968, 14.15], [5.352, 9.387, 17.925], [3.819, 8.462, 18.477], [6.667, 5.798, 18.356], [6.844, 3.22, 16.211], [2.024, 2.098, 20.162], [4.648, 0.517, 17.616], [8.289, 8.122, 14.081], [3.205, 3.412, 14.234], [2.64, 10.047, 16.268], [4.733, 7.262, 14.002], [10.428, 0.16, 17.214], [8.435, 8.571, 16.281], [2.349, 1.532, 14.104], [5.21, 5.535, 17.085], [8.845, 1.372, 18.025]]}, "structure_after_r2SCAN": {"cell_angstrom": [10.5, 10.5, 31.0], "elements": "Si O O Si O O O O O O O O O O Si O O O O Si O Si O Si O O O Si O O Si O Si Si O O O O O Si O O Si Si Si Si Si O O O O O O Si Si O O O Si Si Si Si O O O O O O Si Si O O O O O Hf O O Hf Hf O O O Hf Hf O Hf O Hf O O Hf O O O O O O O O O O Hf Hf O Hf O Hf Hf Hf O O Hf O O O O O O O O Hf O O O O O O Hf O O Hf O Hf Hf O Hf O Hf Hf Hf O O O Nb O O Nb O La O O O La O La O O O O O O O O O Nb O Nb Nb O O O Nb O La O La O O La", "tags": "011000001100101101111111010100100110011011101011111001101100001100000110122221121212221222111222221221211121111121112211121121211222111122212122111111111111111111111111111111111111", "positions_angstrom": [[5.218, 5.362, 7.863], [1.424, 6.046, 11.2], [8.122, 3.774, 9.205], [4.324, 3.213, 5.974], [1.137, 1.319, 5.79], [6.629, 0.207, 5.992], [0.399, 10.289, 7.944], [4.559, 6.758, 7.304], [0.017, 4.705, 9.459], [4.261, 9.642, 13.204], [2.836, 3.386, 5.332], [2.194, 7.564, 6.52], [0.868, 8.35, 9.861], [7.838, 1.337, 8.109], [0.884, 3.35, 9.001], [8.242, 6.479, 9.399], [4.456, 1.588, 6.102], [8.856, 9.083, 9.335], [5.426, 6.613, 11.969], [8.804, 1.245, 12.209], [5.42, 5.477, 9.452], [4.82, 9.452, 9.176], [2.567, 8.228, 11.82], [6.414, 3.272, 12.927], [0.028, 6.51, 5.371], [8.674, 10.179, 12.55], [10.154, 7.907, 7.525], [1.141, 7.641, 11.298], [5.563, 3.87, 5.098], [4.366, 4.037, 7.396], [1.231, 0.806, 13.14], [4.326, 9.26, 6.151], [7.028, 4.199, 5.799], [9.016, 5.119, 8.923], [10.333, 7.991, 12.212], [3.38, 8.829, 8.516], [7.637, 2.713, 6.008], [6.198, 8.49, 9.315], [6.754, 4.2, 14.224], [1.472, 2.885, 6.068], [3.785, 4.749, 11.327], [7.778, 8.023, 11.426], [7.712, 8.007, 9.814], [0.607, 7.782, 6.201], [2.187, 4.618, 11.332], [0.201, 0.11, 6.322], [8.81, 8.545, 12.56], [6.334, 4.142, 11.569], [4.902, 2.622, 13.179], [7.585, 2.101, 12.921], [4.334, 9.945, 10.627], [1.792, 2.91, 7.66], [9.182, 0.542, 6.011], [5.28, 5.305, 11.068], [8.633, 2.216, 9.215], [9.522, 5.233, 7.421], [2.098, 0.256, 11.868], [1.917, 3.437, 10.241], [10.381, 8.952, 8.757], [7.81, 1.194, 6.508], [5.103, 0.162, 6.544], [3.623, 8.076, 7.09], [10.227, 2.223, 8.916], [8.5, 1.513, 10.653], [5.194, 0.178, 8.152], [0.514, 9.245, 5.487], [6.644, 5.122, 7.095], [0.252, 3.848, 5.595], [9.777, 5.136, 5.834], [3.33, 9.673, 11.875], [0.322, 3.147, 18.077], [8.309, 4.967, 5.112], [0.269, 2.205, 21.613], [5.488, 8.765, 23.766], [5.49, 6.046, 23.581], [1.992, 7.3, 25.163], [1.991, 6.047, 23.581], [2.239, 5.85, 17.083], [9.054, 6.249, 21.162], [5.486, 2.045, 25.154], [7.181, 7.461, 21.405], [3.737, 0.752, 25.519], [3.907, 7.394, 21.34], [7.238, 9.883, 24.052], [0.239, 4.638, 24.069], [1.986, 3.52, 23.772], [3.484, 8.936, 20.117], [7.235, 3.192, 25.589], [8.985, 2.045, 25.157], [8.988, 3.523, 23.776], [8.884, 2.789, 19.952], [3.761, 3.637, 20.282], [5.436, 2.374, 19.927], [7.238, 8.447, 25.585], [1.982, 0.797, 23.568], [8.992, 6.051, 23.587], [8.985, 0.798, 23.568], [1.99, 8.767, 23.765], [0.143, 7.455, 21.742], [0.236, 3.192, 25.59], [5.487, 0.794, 23.567], [1.897, 10.273, 19.839], [3.738, 4.635, 24.061], [2.0, 1.067, 21.484], [0.184, 4.908, 21.892], [5.558, 6.253, 21.539], [3.74, 8.449, 25.584], [1.934, 6.282, 21.449], [7.019, 3.63, 20.192], [0.423, 3.664, 20.093], [3.666, 10.138, 21.862], [3.79, 4.91, 21.974], [5.489, 7.299, 25.164], [2.671, 7.82, 14.757], [8.08, 6.616, 16.99], [7.395, 9.842, 18.059], [7.235, 0.75, 25.524], [3.742, 6.004, 25.536], [7.244, 4.862, 21.891], [7.278, 10.177, 21.841], [3.744, 2.164, 21.769], [3.739, 9.883, 24.048], [7.158, 2.181, 21.71], [2.277, 3.514, 15.74], [7.239, 6.004, 25.542], [6.238, 7.674, 18.878], [8.989, 8.77, 23.774], [0.284, 10.174, 21.951], [8.964, 1.244, 21.528], [5.489, 3.519, 23.77], [0.246, 6.004, 25.544], [1.985, 2.045, 25.156], [5.434, 9.974, 19.938], [5.451, 0.986, 21.447], [7.445, 9.069, 20.095], [8.703, 3.743, 16.221], [0.24, 9.885, 24.05], [0.234, 0.75, 25.525], [8.991, 7.302, 25.17], [0.231, 8.949, 20.363], [7.238, 4.637, 24.066], [1.829, 7.736, 19.973], [3.736, 3.193, 25.585], [0.243, 8.448, 25.583], [1.551, 9.0, 15.479], [10.18, 5.476, 19.498], [3.81, 5.214, 14.495], [3.601, 4.754, 16.7], [5.807, 9.085, 15.878], [4.829, 0.702, 14.927], [3.628, 3.633, 18.161], [0.218, 7.925, 16.349], [2.129, 4.883, 20.073], [10.367, 5.406, 17.174], [4.753, 3.049, 15.704], [2.11, 1.608, 17.52], [1.882, 4.017, 12.813], [5.332, 5.058, 19.908], [10.357, 1.597, 12.673], [9.101, 7.916, 19.764], [9.12, 10.487, 19.951], [7.8, 5.488, 19.55], [6.746, 3.86, 17.936], [7.086, 1.586, 15.924], [0.758, 10.018, 14.055], [5.441, 9.572, 17.695], [3.894, 8.633, 18.199], [6.715, 6.035, 18.099], [6.866, 3.405, 16.016], [2.114, 2.36, 19.866], [4.756, 0.708, 17.4], [8.308, 8.091, 14.014], [3.225, 3.49, 14.055], [2.735, 10.273, 16.108], [4.897, 7.338, 14.007], [10.48, 0.283, 16.931], [8.594, 8.831, 16.129], [2.355, 1.636, 13.986], [5.308, 5.762, 16.742], [8.958, 1.598, 17.739]]}, "run_times": ["melt and quench of 2 cells with the learned potential PET-MAD, 64 runs (180 atoms): 2,250 to 5,180 s each on 4 vCPUs (AMD EPYC, Intel Xeon).", "r²SCAN relaxation, 128 runs (180 atoms): 137 to 967 s each on 16 vCPUs (AMD EPYC, Intel Xeon).", "HSE06 single point, 4 runs (180 atoms): 591 to 1,078 s each on 16 vCPUs (AMD EPYC, Intel Xeon)."]}